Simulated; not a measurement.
{"formula": "Cu3O2(SO4)", "space_group": "P2_1", "property": "orbital make-up of the electronic states", "method": {"name": "r²SCAN+U (U = 3 eV on Cu), with Löwdin's projections of the states", "program": "our DFT code", "known_error": "In our tests on eleven compounds of Cr to Ni, VASP's U, which acts on other orbitals than our DFT code's, gave the d states 1 to 9 points more of the valence edge, in one made the lowest empty state another band's, and moved the d states' centre up by up to 0.4 eV and the anion's p down by up to 0.6 in the five where those were compared, while another choice of orbitals often changes a share by 10 to 60% of itself."}, "notes": ["Our DFT code projects the states on free atoms' orbitals, made orthogonal by Löwdin's method, and our own script averages over energy, so counts and shares are approximate.", "A shell's centre is the mean energy of the middle 80% of its filled states, over all its element's atoms, and its marks are the means around their 10% and 90% points. Its count includes its share of the bonds, so a formally empty shell has one too.", "What a shell has below the lowest energy that is counted, as in the 2s bands of N, O and F, is left out, so its count can be short.", "Energies are from the valence-band top, and states are counted down to −12 eV. A shell may have gaps between its marks, so its centre is a mean and needn't be a level. Weight in a distant band can pull a mark far out, and the centre too.", "The U lowers the filled states of the shell that it acts on and raises the empty ones, so these figures depend on its size.", "The shares of the highest filled and the lowest empty state are means over any states that are degenerate with them. Those within 0.3 eV can differ, since a flatter band nearby can outweigh that state.", "The rest of the states lies in shells that aren't named, such as most elements' outer s, or in no orbital, as between the atoms. Most metals' empty p shells aren't projected on, so their neighbours' counts and shares take in part of that weight.", "The remaining notes are on the crystal's structure and ground state.", "In our tests on ten oxides and oxychlorides of divalent Cu, the gap in r²SCAN with a U missed measured ones by 0.4 eV on average, and was from 1.0 too narrow to 0.4 too wide.", "r²SCAN+U can choose the wrong magnetic order, or give one to a crystal that really has none."], "caution": "The crystal's structure or ground state is in some doubt; see the notes after the results.", "structure": {"cell": {"a": 6.213, "b": 5.168, "c": 7.09, "beta": 102.35}, "sites": [["Cu", "2a", 0.0474, 0, 0.4677], ["Cu", "2a", 0.1292, 0.9587, 0.8593], ["Cu", "2a", 0.3931, 0.4821, 0.7009], ["S", "2a", 0.341, 0.5178, 0.1582], ["O", "2a", 0.124, 0.6158, 0.0368], ["O", "2a", 0.1405, 0.2418, 0.6794], ["O", "2a", 0.1788, 0.7418, 0.6536], ["O", "2a", 0.3073, 0.2602, 0.2367], ["O", "2a", 0.4082, 0.7018, 0.3221], ["O", "2a", 0.4993, 0.0134, 0.966]], "relaxed_in": "r²SCAN+U (U = 3 eV on Cu)", "starting_structure": "a calculated one from the Alexandria database"}, "values": {"filled_shells": {"Cu 3d": {"electrons_per_atom": 9.2, "centre_eV": -3.55, "lower_mark_eV": -5.8, "upper_mark_eV": -1.7}, "S 3p": {"electrons_per_atom": 1.2, "centre_eV": -7.6, "lower_mark_eV": -8.3, "upper_mark_eV": -4.4}, "O 2p": {"electrons_per_atom": 5.0, "centre_eV": -3.92, "lower_mark_eV": -7.7, "upper_mark_eV": -1.2}}, "shares_within_0.3_eV_of_the_valence_band_top_percent": {"O 2p": 67, "Cu 3d": 29, "the rest": 3}, "shares_within_0.3_eV_of_the_conduction_band_bottom_percent": {"Cu 3d": 69, "O 2p": 23, "the rest": 7}, "shares_of_the_highest_filled_state_percent": {"O 2p": 68, "Cu 3d": 29, "the rest": 3}, "shares_of_the_lowest_empty_state_percent": {"Cu 3d": 72, "O 2p": 19, "S 3p": 1, "the rest": 8}}, "ground_state": {"method": "r²SCAN+U", "program": "our DFT code", "energy_above_hull_meV_per_atom": 79, "magnetic_order": "antiferromagnetic"}, "notes_on_the_results": {"notes": ["The remaining notes are on the crystal's structure and ground state.", "The crystal's relaxation began in space group Cmc2_1 with 20 atoms in the primitive cell, and didn't keep that symmetry.", "The electrons with a U may settle in several states, and this is the lowest that a search found in this cell."]}, "run_times": {"this_property": ["Our DFT code, r²SCAN+U single point with density of states (40 atoms, 60 k-points, 440-point k-mesh for the density of states, spin-polarised): 8.2 min on 16 vCPUs (AMD EPYC)."]}}